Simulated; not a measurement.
{"formula": "CrCo3Ni4", "space_group": "I4/mmm", "property": "electric field gradients and quadrupole couplings", "method": {"name": "r²SCAN", "program": "our DFT code", "known_error": "In our tests on 74 crystals, none a known magnet or with a U, 83 quadrupole couplings lay typically 10% from the measured ones, but small ones can be far off, and in four salts with nearly degenerate d orbitals Fe's Mössbauer splittings were mostly 1.6 to 3 times too large."}, "notes": ["The gradients are for atoms at rest. Vzz is the tensor's principal value of largest size. A coupling is the size of eQVzz/h, for the isotope's tabulated quadrupole moment Q (Stone, IAEA, INDC(NDS)-0833, 2021). A site's number counts its element's sites in the structure's order.", "The gradient at Ni is less sure than the known error says. In our repeats of gradients over 0.3 × 10²¹ V/m² that passed our other checks, our DFT code's and VASP's sizes differed by over a quarter at 17 of 48 sites of Ni and 12 of 44 of Ir, against 4% of all others.", "The gradients are those of the magnetic state, whose order, uneven filling of the orbitals or slight distortion can give a site a gradient or an asymmetry that the structure's symmetry forbids. Where it makes a site's atoms differ, the largest is given. An NQR line leaves out the hyperfine field of that order, which would split it.", "The remaining notes are on the crystal's structure and ground state.", "r²SCAN puts the magnetic metals Cr, Fe and Co too low in energy beside many of their compounds, so one that has been made can seem unstable, most of all where that element is among its competing phases.", "r²SCAN can give a metal moments that are too large, or that the real one lacks, and can choose the wrong order."], "caution": "Some of these results are doubtful; see the notes after them.", "values": {"sites": {"Cr": {"Vzz_1e21_V_per_m2": 2.49, "asymmetry": 0.0, "isotope": "53Cr", "quadrupole_coupling_size_MHz": 9.04, "highest_NQR_line_MHz": 4.52}, "Co1": {"Vzz_1e21_V_per_m2": -4.45, "asymmetry": 0.0, "Vzz_axis": "along c", "isotope": "59Co", "quadrupole_coupling_size_MHz": 45.2, "highest_NQR_line_MHz": 9.68}, "Co2": {"Vzz_1e21_V_per_m2": -1.23, "asymmetry": 0.0, "Vzz_axis": "along c", "isotope": "59Co", "quadrupole_coupling_size_MHz": 12.5, "highest_NQR_line_MHz": 2.67}, "Ni": {"Vzz_1e21_V_per_m2": 1.23, "asymmetry": 0.63, "isotope": "61Ni", "quadrupole_coupling_size_MHz": 4.83, "highest_NQR_line_MHz": 2.57}}}, "structure": {"cell": {"a": 3.463, "c": 14.409}, "sites": [["Cr", "2a", 0, 0, 0], ["Co", "2b", 0, 0, 0.5], ["Co", "4e", 0, 0, 0.2505], ["Ni", "8g", 0, 0.5, 0.1262]], "relaxed_in": "r²SCAN", "starting_structure": "a calculated one from the Alexandria database"}, "ground_state": {"method": "r²SCAN", "program": "our DFT code", "energy_above_hull_meV_per_atom": 73, "magnetic_order": "ferromagnetic"}, "notes_on_the_results": {"notes": ["By Löwdin's projections, Co1's d orbitals hold 7.77 electrons, and dxy + dx²−y² − (dxz + dyz)/2 − dz² is −0.13, with z along the axis of Vzz; Co2's d orbitals hold 7.72 electrons, and dxy + dx²−y² − (dxz + dyz)/2 − dz² is −0.05, with z along the axis of Vzz. These counts move charge from anions to cations, so they compare only between sites with like neighbours, and to about 0.03 electron. A positive imbalance makes Vzz more positive, but uneven p orbitals, which aren't counted, often outweigh it.", "At Cr and Ni, a coarser mesh of k-points may change the gradient by up to a quarter, or by 0.04 × 10²¹ V/m² where it is small."]}, "run_times": {"this_property": ["Our DFT code, r²SCAN single point with electric field gradients, 2 runs (8 atoms, spin-polarised): 60 s (2,352 k-points) and 78 s (4,608 k-points) on 16 vCPUs.", "Our DFT code, r²SCAN single point (8 atoms, 1,125 k-points, spin-polarised): 1.7 min on 4 vCPUs (AMD EPYC).", "Together these used 44 vCPU-minutes."]}}